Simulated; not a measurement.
{"series": "The inclusion of four cubically stacked layers on (0 0 0 1) in wurtzite crystals", "what_changes": "the crystal", "about": "These values are gathered from the members' own records, and the series may have further members that aren't given here. A pair of members is compared in the methods that have both. The methods disagree on it if two put it in opposite orders, each by more than any stated margin, and it's otherwise too close to tell if one is within that margin. Signs are counted likewise. A percentage is null where the mean size is within the margin. Agreement between methods doesn't show that they're right.", "quantities": [{"quantity": "the fault's energy, in mJ/m²", "methods_and_checks": ["r²SCAN relaxed a member in the DFT code, with plane waves and PAW, and any other functional is a single point on that structure, scaled to its own volume but for HSE06 and TASK. Against measured intrinsic, I2 and single Shockley faults in 20 semiconductors, the median error was 10% (6 mJ/m²) in r²SCAN, 11% in HSE06, 18% in PBEsol and 29% in LDA. r²SCAN missed by a factor of 1.7 to 4.6 in ZnO, where it was low, and in GaN, InN, BeO, ZnS and ZnSe, where it was high. Other stackings' energies weren't checked."], "members": [{"member": "BeO", "r2SCAN": 153.0, "HSE06": 178.0, "PBEsol": 144.0, "LDA": 135.0}, {"member": "BN", "r2SCAN": -453.0, "HSE06": -455.0, "PBEsol": -402.0, "LDA": -432.0}, {"member": "AlN", "r2SCAN": 423.0, "HSE06": 464.0, "PBEsol": 392.0, "LDA": 403.0}, {"member": "SiC", "r2SCAN": -69.9, "HSE06": -46.2, "PBEsol": -43.8, "LDA": -49.0}, {"member": "ZnO", "r2SCAN": 137.0, "HSE06": 163.0, "PBEsol": 107.0, "LDA": 103.0}, {"member": "ZnS", "r2SCAN": -26.0, "HSE06": -12.7, "PBEsol": -27.2, "LDA": -34.9}, {"member": "GaN", "r2SCAN": 107.0, "HSE06": 144.0, "PBEsol": 88.9, "LDA": 83.6}, {"member": "GaP", "r2SCAN": -101.0, "HSE06": -84.3, "PBEsol": -86.5, "LDA": -93.9}, {"member": "GaAs", "r2SCAN": -109.0, "HSE06": -93.9, "PBEsol": -102.0, "LDA": -109.0}, {"member": "CdS", "r2SCAN": 24.5, "HSE06": 24.0, "PBEsol": 14.9, "LDA": 9.3}, {"member": "CdSe", "r2SCAN": 2.6, "HSE06": 2.0, "PBEsol": -6.1, "LDA": -12.0}, {"member": "InN", "r2SCAN": 168.0, "HSE06": 203.0, "PBEsol": 137.0, "LDA": 138.0}, {"member": "InP", "r2SCAN": -42.2, "HSE06": -36.5, "PBEsol": -42.4, "LDA": -49.5}, {"member": "InAs", "r2SCAN": -59.1, "HSE06": -53.7, "PBEsol": -63.4, "LDA": -70.7}], "agreement": {"margin": 2.0, "all methods": {"on_each_member's_sign": {"agree": 13, "disagree": 1}, "on_each_pair's_order": {"agree": 88, "disagree": 2, "too_close_to_tell": 1}}, "HSE06 against r2SCAN": {"on_each_member's_sign": {"agree": 13, "disagree": 0, "too_close_to_tell": 1}, "on_each_pair's_order": {"agree": 90, "disagree": 1}, "mean_difference": 17.2, "mean_absolute_difference_as_percent_of_the_mean_size": 13.2, "mean_absolute_difference_in_changes_between_members_as_percent_of_their_mean_size": 8.1}, "PBEsol against r2SCAN": {"on_each_member's_sign": {"agree": 13, "disagree": 1}, "on_each_pair's_order": {"agree": 88, "disagree": 2, "too_close_to_tell": 1}, "mean_difference": -3.18, "mean_absolute_difference_as_percent_of_the_mean_size": 12.9, "mean_absolute_difference_in_changes_between_members_as_percent_of_their_mean_size": 12.2}, "LDA against r2SCAN": {"on_each_member's_sign": {"agree": 13, "disagree": 1}, "on_each_pair's_order": {"agree": 89, "disagree": 1, "too_close_to_tell": 1}, "mean_difference": -9.57, "mean_absolute_difference_as_percent_of_the_mean_size": 12.4, "mean_absolute_difference_in_changes_between_members_as_percent_of_their_mean_size": 9.2}}}, {"quantity": "the narrowing of the gap in the repeated cell, in eV", "methods_and_checks": ["Repeating the fault confines an edge that it doesn't bind, which lessens a narrowing or makes it negative. A lone fault has no such part. r²SCAN relaxed a member in the DFT code, with plane waves and PAW, and any other functional is a single point on that structure, scaled to its own volume but for HSE06 and TASK. Against 12 measured falls of an exciton's energy at stacking faults, HSE06's narrowing had a median error of 23% (0.03 eV). It was within 15% for six of seven faults in 4H-SiC and 78% too large for the (4,1) fault, and 31 to 52% too small in GaN, ZnO and GaAs. Other boundaries' levels weren't checked. Cells half as long again moved five narrowings by 0.02 eV (14%) on average, and more than doubled 3C-SiC's, which is polar."], "members": [{"member": "BeO", "HSE06": 0.65, "r2SCAN": 0.55, "TASK": 0.609}, {"member": "BN", "HSE06": 0.415, "r2SCAN": 0.429, "TASK": 0.538}, {"member": "AlN", "HSE06": 1.106, "r2SCAN": 1.033, "TASK": 1.342}, {"member": "SiC", "HSE06": 0.774, "r2SCAN": 0.774, "TASK": 0.888}, {"member": "ZnO", "HSE06": 0.154, "r2SCAN": 0.127, "TASK": 0.184}, {"member": "ZnS", "HSE06": 0.025, "r2SCAN": 0.025, "TASK": 0.044}, {"member": "GaN", "HSE06": 0.185, "r2SCAN": 0.168, "TASK": 0.215}, {"member": "GaP", "HSE06": -0.024, "r2SCAN": -0.022, "TASK": -0.023}, {"member": "GaAs", "HSE06": 0.007, "r2SCAN": 0.008, "TASK": 0.006}, {"member": "CdS", "HSE06": 0.054, "r2SCAN": 0.054, "TASK": 0.077}, {"member": "CdSe", "HSE06": 0.032, "r2SCAN": 0.034, "TASK": 0.049}, {"member": "InN", "HSE06": 0.174, "r2SCAN": 0.08, "TASK": 0.191}, {"member": "InP", "HSE06": 0.027, "r2SCAN": 0.027, "TASK": 0.037}, {"member": "InAs", "HSE06": 0.016, "r2SCAN": 0.018, "TASK": 0.023}], "agreement": {"margin": 0.01, "all methods": {"on_each_member's_sign": {"agree": 13, "disagree": 0, "too_close_to_tell": 1}, "on_each_pair's_order": {"agree": 84, "disagree": 1, "too_close_to_tell": 6}}, "r2SCAN against HSE06": {"on_each_member's_sign": {"agree": 13, "disagree": 0, "too_close_to_tell": 1}, "on_each_pair's_order": {"agree": 84, "disagree": 1, "too_close_to_tell": 6}, "mean_difference": -0.0207, "mean_absolute_difference_as_percent_of_the_mean_size": 9.1, "mean_absolute_difference_in_changes_between_members_as_percent_of_their_mean_size": 10.7}, "TASK against HSE06": {"on_each_member's_sign": {"agree": 13, "disagree": 0, "too_close_to_tell": 1}, "on_each_pair's_order": {"agree": 85, "disagree": 0, "too_close_to_tell": 6}, "mean_difference": 0.0418, "mean_absolute_difference_as_percent_of_the_mean_size": 18.4, "mean_absolute_difference_in_changes_between_members_as_percent_of_their_mean_size": 19.0}}}]}